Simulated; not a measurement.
{"formula": "ZrAl2Si", "space_group": "Cmcm", "property": "Bader charges", "method": {"name": "r²SCAN, with Bader's analysis of the density", "program": "our DFT code", "known_error": "In our tests on over 100 crystals, our DFT code's and VASP's mean charges of an element differed by 0.01 e in the median, and by about 0.3 e at most, in perchlorates, where our DFT code's match a calculation with all the electrons."}, "notes": ["A Bader charge is not an oxidation state: in a salt it's usually smaller, and in an alloy it also counts how the atoms share the space.", "Our own script averages the atoms' charges, and gives any maximum of the density on a bond between two like atoms of a non-metal or metalloid to those atoms.", "Electrons between the atoms, as in an electride, count as an atom's unless the density has a maximum there."], "caution": "The crystal's structure or ground state is in some doubt; see the notes after the results.", "structure": {"cell": {"a": 3.795, "b": 9.441, "c": 7.432}, "sites": [["Zr", "4c", 0, 0.0608, 0.25], ["Al", "8f", 0, 0.3658, 0.0527], ["Si", "4c", 0, 0.769, 0.25]], "relaxed_in": "r²SCAN", "starting_structure": "a calculated one from the Alexandria database"}, "values": {"mean_charges_e": {"Zr": 1.2, "Al": 0.82, "Si": -2.84}, "mean_basin_volumes_Å3": {"Zr": 15.7, "Al": 12.1, "Si": 26.6}}, "ground_state": {"method": "r²SCAN", "program": "our DFT code", "energy_above_hull_meV_per_atom": 70, "magnetic_order": "none"}, "notes_on_the_results": {"notes": ["The remaining notes are on the crystal's structure and ground state.", "Another structure of this formula, one from Alexandria in space group I4/mmm, lies 27 meV per atom below the crystal."]}, "run_times": {"this_property": ["Our DFT code, r²SCAN single point with Bader charges (8 atoms, 640 k-points): 46 s on 4 vCPUs (Intel Xeon)."]}}